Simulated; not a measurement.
{"fragment": "ScHI2", "formula": "ScHI2", "face": "Al₃Sc(111)", "about": "Part of a network of reactions for the thermal atomic layer deposition of Al3Sc on itself. The slab was cut from the crystal at rev-vdW-DF2's lattice (a = 4.094 Å), and is 7.3 Å thick, with its lowest 50% of atoms held and Al and Sc outermost. In rev-vdW-DF2 it had the lowest surface energy of 9 endings of 5 low-index faces that aren't polar, each in its smallest cell, at chemical potentials midway between those of the film's equilibria with its two neighbouring solids. In rev-vdW-DF2's tests of this slab with Cl, CO and an adatom, a finer k-mesh than the energies' moved an energy of adsorption by up to 0.03 eV (2.3%), a wider cell (where the site was the same) by 0.04 eV (2.8%), and more held layers by 0.11 eV (7.6%), where the percentages are of those energies' mean size.", "method": "Plane-wave PAW DFT. rev-vdW-DF2 made the structures and vibrations, from starts that learned potentials proposed, and r²SCAN+rVV10, optB88-vdW and RPBE are single points on those structures. optB88-vdW is close kin to rev-vdW-DF2, so their agreement shows little, and RPBE has no dispersion, so it binds large fragments too weakly. A star marks what is adsorbed. Each fragment is alone in its cell on a clean face, where a film that grows is crowded and rough. Energies are electronic, with no zero-point energy unless they say so. The slab is Al48Sc16, with its lowest 32 atoms held, in a cell of 1.16 nm² by 22.5 Å, with a dipole correction. Its k-mesh is 2×2 shifted for structures and 3×3 shifted for energies, which are extrapolated from a Gaussian smearing of 0.2 eV. Each energy had a search for lower electronic states. rev-vdW-DF2's also tested for a magnet, and the other methods have spin only where it found one. Free molecules and solids were relaxed in rev-vdW-DF2 too, in cells and meshes of their own, and each method has one cutoff for them and the slab. Atoms count as bonded within 1.22 times the sum of their covalent radii plus 0.1 Å, and hollows of different stacking aren't told apart. Wavenumbers are with the slab held still, so by the reduced mass the stretch of a bond to one of its atoms is too low, by up to about half where that atom is much the lighter.", "search": "The learned potential PET-MAD relaxed 112 starts, which were made by docking it at random sites. It then tried 64 changes to the lowest. Another learned potential relaxed 144 more starts. DFT relaxed 4 of the proposed structures.", "known_errors": ["Against 9 binding energies of H, O and small molecules on Ru, Rh and Ir, derived from measurements, the mean absolute error was 0.33 eV (29% of the mean size) in rev-vdW-DF2, 0.49 (43%) in r²SCAN+rVV10, 0.33 (29%) in optB88-vdW and 0.29 (25%) in RPBE. In rev-vdW-DF2, all of them were too strong. RPBE's error is mostly that of NH₃ and two alkanes, which it binds too weakly or not at all. In rev-vdW-DF2, 7 differences between them of over 0.2 eV (0.61 on average) were 25% off, and 100% had the right sign. So rev-vdW-DF2 missed our pass mark (0.2 eV and 25%, with differences under 50% off and 85% right in sign). Trends between faces are barely tested. No measured case had a halogen, a precursor or a large ligand, or was on Mo or a compound.", "In all 26 whole reactions that were checked against tabulated enthalpies (of metal halides, carbonyls and RuO₄), all four methods put the way from the gaseous precursor to the film too far uphill, by a mean 1.6 to 1.9 eV a molecule (47% to 57% of the mean size). Their spread doesn't show this error, and how it's shared among the steps is unknown.", "A random 75 early fragments were searched again, about three times as hard and from another seed. In rev-vdW-DF2 that found a state over 0.1 eV lower (3% of a mean formation energy) in 6 of them, by at most 0.8 eV. The larger ones among them had had about 50 to 65 starts on PET-MAD, where later ones have 112."], "first_starts_that_became_something_else_on_PET-MAD": {"ScHI* + I*": 1}, "formation_energy_eV": {"reaction": "Sc(solid) + 2 HI(g) → ScHI2* + 0.5 H2(g)", "rev-vdW-DF2": -5.42, "r²SCAN+rVV10": -5.78, "optB88-vdW": -5.59, "RPBE": -4.45, "range": "1.33 eV, 25% of their mean size (0.36 eV without RPBE)", "signs": "agree"}, "in_rev-vdW-DF2": {"bonded": "Sc to 3 Al; H to 1 Al and 1 Sc; I to 1 Sc (×2)", "bonds_to_the_slab_Å": {"Sc1–Al(s)": [2.75, 2.85, 2.87], "H2–Al(s)": [1.9], "H2–Sc(s)": [2.13], "I3–Sc(s)": [2.99], "I4–Sc(s)": [3.01]}, "own_bonds_Å": {"Sc1–H2": 2.05, "Sc1–I3": 2.82, "Sc1–I4": 2.82}, "bader_charge_e": -0.68, "bader_charges_e": {"Sc1": 1.38, "H2": -0.79, "I3": -0.63, "I4": -0.64}, "work_function_eV": {"clean": 4.43, "with_it": 4.5}, "d_band_centre_of_the_bonded_atoms_when_clean_eV": 1.95, "largest_move_of_a_slab_atom_Å": 0.3, "wavenumbers_cm-1": "26 28 47 66 73 82 166 219 228 550 745 1113", "poses_and_their_eV_above_it_on_the_structures_mesh": [["Sc to 3 Al; H to 1 Al and 1 Sc; I to 1 Sc (×2)", 0.0], ["Sc to 3 Al and 1 Sc; H to 1 Sc; I to 1 Sc (×2)", 0.05], ["Sc to 3 Al; H to 1 Al and 1 Sc; I to 1 Sc (×2)", 0.1], ["Sc to 3 Al and 1 Sc; H to 1 Al and 1 Sc; I to 1 Sc (×2)", 0.33]], "structure_Å": "Sc1 0.00 0.00 1.89; H2 -0.70 1.81 1.24; I3 -2.36 -1.14 2.93; I4 2.41 -1.01 2.96; Al(s) -0.02 -1.77 -0.22; Al(s) -1.66 1.02 -0.20; Al(s) 1.62 1.03 -0.24; Sc(s) -0.04 3.35 -0.08; Sc(s) -2.87 -1.55 0.00; Sc(s) 2.82 -1.55 0.03"}, "run_times": ["a search for a fragment's poses with the learned potential PET-MAD (68 atoms): 359 s on 16 vCPUs (AMD EPYC).", "relaxations with a learned potential, and not DFT (68 atoms): 15 s on one shared H100.", "rev-vdW-DF2 relaxation of a slab, 5 runs (64 to 68 atoms): 17 to 99 s each on 16 vCPUs (AMD EPYC).", "rev-vdW-DF2 single point on a slab, with a search for lower electronic states, 4 runs (64 to 68 atoms): 12 to 220 s each on 16 vCPUs (AMD EPYC).", "r²SCAN+rVV10 single point on a slab, with a search for lower electronic states, 2 runs (64 to 68 atoms): 69 to 81 s each on 16 vCPUs (AMD EPYC).", "optB88-vdW single point on a slab, with a search for lower electronic states, 2 runs (64 to 68 atoms): 21 to 29 s each on 16 vCPUs (AMD EPYC).", "RPBE single point on a slab, with a search for lower electronic states, 2 runs (64 to 68 atoms): 25 to 26 s each on 16 vCPUs (AMD EPYC).", "rev-vdW-DF2 force constants of an adsorbate by finite differences in the DFT code (68 atoms): 292 s on 16 vCPUs (AMD EPYC)."]}